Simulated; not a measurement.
{"property": "the formation energy and dipole of a step, from a vicinal face", "crystal": "fcc Cu", "terrace": "(110)", "step": "the step along [1-12]", "vicinal_face": "(11 9 -1)", "PBEsol_sizes_ang": {"terraces' width": 10.3, "step's period": 4.37, "step's height": 1.26}, "series": ["The step along [1-12] on Cu(110), by the terraces' width", "The step along [1-12] between (110) terraces, on the (11 9 -1) faces of fcc crystals, by the crystal"], "method": "Plane-wave PAW DFT in VASP 6.6.1, in r²SCAN+rVV10, PBEsol, RPBE and LDA, with the dataset Cu (made for PBE), a cutoff of 400 eV and 0.3 eV of first-order Methfessel–Paxton smearing, from which the energies are extrapolated to none. In rVV10, b is 11.95. PBEsol relaxed the atoms, keeping their symmetry, until no force passed 0.007 eV/Å, with rough real-space projectors and 17 k-points in the whole zone. Each method's energy is a single point on that structure, stretched to the method's own bulk lattice, on 84 k-points in PBEsol and as dense a mesh in the others. Each slab's energy includes a small correction for the truncation of its Ewald sum. The runs have no spin. There is no spin–orbit, zero-point or thermal term. No reconstruction was tried, though some real faces and edges have one.", "definitions": "A vicinal face is a regular staircase of terraces and steps, each one layer high. The step's energy is the face's energy less that of its terraces, for each period or length of step, so it includes the steps' interaction at this spacing. The terraces' part is read from a straight line through the energies of relaxed flat slabs of 6 to 21 layers, whose single points have 1188 k-points, at as many Cu atoms for the area projected on the terrace. That fit, and the mean that gives the terrace's work function, weight the thicker slabs more. The dipole is the fall in the work function from the flat terrace's, times the face's area for each period of step and the vacuum's permittivity, and is positive with its positive end outward. Each slab was cut from the bulk crystal with a centre of inversion, so that its two faces are alike, and no atom is held. Lengths are in Å, and atoms are listed from the outermost in. Neighbours are those within 3.03 Å as cut. An atom's move and the mean change in its distances to them are from the slab as cut. Its d centre is the mean energy of its filled d states, relative to the Fermi level.", "known_errors": "This method missed our check against 13 measured step energies, some of which are free energies at high temperature. r²SCAN+rVV10's median error was 17% (PBEsol 11%, LDA 14%, RPBE 41%), within our mark of 20%, but only 61% of clearly different pairs came in the right order, where we asked for 80%. Its eight values on Cu, Ag, Pt and Pb were all within 20%, and two on TiN(100) within 31%. On Nb(110) it was five times the measured value, whose surface probably held oxygen. Its dipoles were 28% under the measured one on Cu(111), and 76% under on Pt(111). In PBEsol tests, steps' energies on Cu(111), Cu(100), Ru(0001), Mo(110) and Ir(111) stayed within ±1.5% in slabs 16 to 24 Å thick. Al's were up to 17% higher at 18 Å than at 24 Å with a denser k-mesh and wider smearing, and their dipoles were up to 3.5 times as large, or of the other sign. From 24 to 36 Å, four of Al's then stayed within ±3%, though their dipoles still moved by 10 to 28%. One on Ir(110) varied by ±9% from 18 to 30 Å, one on Pb(100) by ±10% from 18 to 24 Å, and one on Pb(111) by ±13% from 18 to 36 Å. On wide terraces of Cu and Ag, a k-mesh 1.7 times as dense each way moved them by 1 to 3%. Relaxing in each method moved those on Cu, Ru, Mo and TiN(100) by at most 0.5%. None of 13 steps found a lower structure when shaken in a cell twice as long.", "step_energy_meV_per_period": {"r²SCAN+rVV10": 193, "PBEsol": 180, "RPBE": 132, "LDA": 187}, "step_energy_meV_per_ang": {"r²SCAN+rVV10": 44.2, "PBEsol": 41.1, "RPBE": 29.2, "LDA": 43.3}, "agreement": "The methods agree on its sign, and their range is 36% of their mean.", "changes_in_PBEsol's_energy_per_period_in_numerical_checks": {"a slab about 13 Å thick in place of 18": "-2 meV (1%)", "a k-mesh about 1.25 times as coarse each way": "-7 meV (4%)", "the two flat slabs of the nearest thicknesses in place of the line through all": "-1 meV (1%)"}, "vicinal_face's_surface_energy_J_per_m2": {"r²SCAN+rVV10": 2.142, "PBEsol": 1.938, "RPBE": 1.335, "LDA": 2.128}, "vicinal_face's_work_function_eV": {"r²SCAN+rVV10": 4.46, "PBEsol": 4.48, "RPBE": 4.18, "LDA": 4.75}, "step_dipole_debye_per_period": {"r²SCAN+rVV10": 0.003, "PBEsol": 0.006, "RPBE": 0.008, "LDA": 0.005}, "change_in_PBEsol's_dipole_on_the_thinner_slab": "+0.009 debye", "in_PBEsol": {"missing_neighbours_per_period_beyond_the_terraces'": 1.0, "estimate_from_the_terrace's_energy_and_square_roots_of_neighbour_counts_meV_per_period": 185, "fall_in_the_step's_energy_by_relaxation_meV_per_period": 14, "slab": {"face": "(11 9 -1)", "atoms": {"Cu": 71}, "thickness_in_the_terrace's_layers": 14.2, "cell_ang": [[4.372, 0.0, 0.0], [0.729, 10.381, 0.0], [0.0, 0.0, 29.5]], "upper_face's_atoms_that_lack_neighbours": ["Cu at 2.90 9.28 23.36; 6 neighbours; moved by -0.02 -0.03 -0.16; bonds -2.9%; d centre -2.31 eV", "Cu at 1.44 7.27 23.16; 7 neighbours; moved by -0.02 +0.01 -0.11; bonds -2.0%; d centre -2.40 eV", "Cu at 4.37 5.23 22.93; 7 neighbours; moved by +0.00 +0.01 -0.09; bonds -1.8%; d centre -2.38 eV", "Cu at 2.92 3.18 22.70; 7 neighbours; moved by +0.00 +0.01 -0.07; bonds -1.7%; d centre -2.37 eV", "Cu at 1.47 1.12 22.48; 8 neighbours; moved by +0.01 -0.01 -0.04; bonds -1.1%; d centre -2.47 eV", "Cu at 0.72 9.48 22.27; 10 neighbours; moved by -0.01 +0.02 +0.01; bonds -0.5%; d centre -2.70 eV", "Cu at 3.64 7.40 22.02; 11 neighbours; moved by +0.00 -0.01 +0.01; bonds -0.6%; d centre -2.84 eV", "Cu at 2.19 5.36 21.80; 11 neighbours; moved by +0.00 -0.01 +0.03; bonds -0.4%; d centre -2.82 eV", "Cu at 0.74 3.31 21.57; 11 neighbours; moved by +0.01 -0.01 +0.05; bonds -0.3%; d centre -2.81 eV", "Cu at 3.65 1.28 21.32; 11 neighbours; moved by +0.01 +0.00 +0.05; bonds -0.2%; d centre -2.79 eV"]}}, "terrace's_surface_energy_J_per_m2": {"r²SCAN+rVV10": 2.089, "PBEsol": 1.889, "RPBE": 1.301, "LDA": 2.076}, "terrace's_work_function_eV": {"r²SCAN+rVV10": 4.46, "PBEsol": 4.49, "RPBE": 4.19, "LDA": 4.75}, "bulk_lattices_ang": {"r²SCAN+rVV10": {"a": 3.571}, "PBEsol": {"a": 3.57}, "RPBE": {"a": 3.677}, "LDA": {"a": 3.528}}, "doubts": ["Some of these results are doubtful; see the notes after them."], "notes_on_the_results": {"doubts": ["The thinner slab moves PBEsol's dipole of 0.006 debye by 0.009, so the dipoles are only rough."]}, "run_times": ["r²SCAN+rVV10 fit of a bulk lattice, in VASP (1 atoms): 269 s on 16 vCPUs (AMD EPYC).", "PBEsol fit of a bulk lattice, in VASP (1 atoms): 50 s on 16 vCPUs (AMD EPYC).", "RPBE fit of a bulk lattice, in VASP (1 atoms): 55 s on 16 vCPUs (AMD EPYC).", "LDA fit of a bulk lattice, in VASP (1 atoms): 34 s on 16 vCPUs (AMD EPYC).", "PBEsol relaxation of a slab, in VASP, 2 runs (52 to 71 atoms): 873 to 2,358 s each on 32 vCPUs (AMD EPYC, Intel Xeon).", "r²SCAN+rVV10 single point of a slab, in VASP (71 atoms): 9,912 s on 32 vCPUs (AMD EPYC).", "PBEsol relaxation of a slab, in VASP, 16 runs (6 to 21 atoms): 163 to 4,644 s each on 16 vCPUs (AMD EPYC, Intel Xeon).", "r²SCAN+rVV10 single point of a slab, in VASP, 16 runs (6 to 21 atoms): 449 to 6,223 s each on 16 vCPUs (AMD EPYC, Intel Xeon).", "PBEsol single point of a slab, in VASP, 3 runs (52 to 71 atoms): 1,874 to 7,928 s each on 32 vCPUs (AMD EPYC, Intel Xeon).", "PBEsol single point of a slab, in VASP, 16 runs (6 to 21 atoms): 169 to 3,478 s each on 16 vCPUs (AMD EPYC, Intel Xeon).", "RPBE single point of a slab, in VASP (71 atoms): 3,493 s on 32 vCPUs (Intel Xeon).", "RPBE single point of a slab, in VASP, 16 runs (6 to 21 atoms): 142 to 3,280 s each on 16 vCPUs (AMD EPYC, Intel Xeon).", "LDA single point of a slab, in VASP (71 atoms): 5,126 s on 32 vCPUs (AMD EPYC).", "LDA single point of a slab, in VASP, 16 runs (6 to 21 atoms): 107 to 4,640 s each on 16 vCPUs (AMD EPYC, Intel Xeon)."]}